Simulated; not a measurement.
{"series": "Ru(tmm)(CO)3* → Ru(tmm)(CO)2* + CO* (tmm is trimethylenemethane, C4H6), on the clean faces of conductors", "what_changes": "the face", "about": "These values are gathered from the members' own records, and the series may have further members that aren't given here. A pair of members is compared in the methods that have both. The methods disagree on it if two put it in opposite orders, each by more than any stated margin, and it's otherwise too close to tell if one is within that margin. Signs are counted likewise. A percentage is null where the mean size is within the margin. Agreement between methods doesn't show that they're right.", "quantities": [{"quantity": "the reaction's energy, in eV", "methods_and_checks": ["Plane-wave PAW DFT. rev-vdW-DF2 made the structures and vibrations, from starts that learned potentials proposed, and r²SCAN+rVV10, optB88-vdW and RPBE are single points on those structures. optB88-vdW is close kin to rev-vdW-DF2, so their agreement shows little, and RPBE has no dispersion, so it binds large fragments too weakly. A star marks what is adsorbed. Each fragment is alone in its cell on a clean face, where a film that grows is crowded and rough. Energies are electronic, with no zero-point energy unless they say so. Against 9 binding energies of H, O and small molecules on Ru, Rh and Ir, derived from measurements, the mean absolute error was 0.33 eV (29% of the mean size) in rev-vdW-DF2, 0.49 (43%) in r²SCAN+rVV10, 0.33 (29%) in optB88-vdW and 0.29 (25%) in RPBE. In rev-vdW-DF2, all of them were too strong. RPBE's error is mostly that of NH₃ and two alkanes, which it binds too weakly or not at all. In rev-vdW-DF2, 7 differences between them of over 0.2 eV (0.61 on average) were 25% off, and 100% had the right sign. So rev-vdW-DF2 missed our pass mark (0.2 eV and 25%, with differences under 50% off and 85% right in sign). Trends between faces are barely tested. No measured case had a halogen, a precursor or a large ligand, or was on Mo or a compound. In all 26 whole reactions that were checked against tabulated enthalpies (of metal halides, carbonyls and RuO₄), all four methods put the way from the gaseous precursor to the film too far uphill, by a mean 1.6 to 1.9 eV a molecule (47% to 57% of the mean size). Their spread doesn't show this error, and how it's shared among the steps is unknown."], "members": [{"member": "CsCl-type RuSi(110)", "note": "Ru(tmm)(CO)3* is taken as it lands from the gas, with no full bond from its Ru to the slab. A form with one may be much lower, and may be the one in which it lands on another face.", "rev-vdW-DF2": -2.39, "r²SCAN+rVV10": -2.47, "optB88-vdW": -2.23, "RPBE": -1.36}, {"member": "Ru(0001)", "rev-vdW-DF2": -0.79, "r²SCAN+rVV10": -0.8, "optB88-vdW": -0.86, "RPBE": -0.97}, {"member": "Ru(10-11)", "rev-vdW-DF2": -0.86, "r²SCAN+rVV10": -0.85, "optB88-vdW": -0.88, "RPBE": -0.72}, {"member": "Ru(10-15)", "rev-vdW-DF2": -1.01, "r²SCAN+rVV10": -1.14, "optB88-vdW": -0.92, "RPBE": -0.73}, {"member": "RuAl(100)", "note": "Ru(tmm)(CO)3* is taken as it lands from the gas, with no full bond from its Ru to the slab. A form with one may be much lower, and may be the one in which it lands on another face. Ru(tmm)(CO)2* is 0.11 eV higher in rev-vdW-DF2 in the lowest pose found with no bond past the usual limit.", "rev-vdW-DF2": -1.54, "r²SCAN+rVV10": -1.4, "optB88-vdW": -1.54, "RPBE": -1.54}, {"member": "RuAl(110)", "note": "Ru(tmm)(CO)3* has a pose 0.35 eV lower in rev-vdW-DF2 that counts as broken, though its Ru–C distance is only 2.81 Å, so its energy depends on where a bond is taken to end.", "rev-vdW-DF2": -1.35, "r²SCAN+rVV10": -1.64, "optB88-vdW": -1.25, "RPBE": -1.25}]}, {"quantity": "the barrier, as the rise from the reactants to the highest of them, the top and the products, in eV"}]}